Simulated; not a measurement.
{"material": "amorphous SiO₂/largely crystalline HfO₂ with an oxide layer of 50% Nd and 50% W", "family": "dipole layers between amorphous silica and largely crystalline hafnia", "design": {"dopant": "W", "codopant": "Nd", "share": 50}, "added_cations_1e14_per_cm2": {"Nd": 3.63, "W": 3.63}, "method": "Learned potentials made this structure. NEP89 quenched the two films, and PET-MAD relaxed them, and then, with every mass set to 25 u, melted the middle of the stack at 5000 K, held it at 3200 K for 4.5 ps, cooled it to 1400 K in 9 ps and then to 100 K, and relaxed it. r²SCAN in our DFT code at 500 eV (PAW, Γ point, dipole correction) then relaxed it for up to 12 steps, towards 0.12 eV/Å. Atoms tagged 0 stayed where the potentials put them, and those tagged 2 moved as one body. The undoped stacks' and crystalline oxides' values were calculated beforehand in our DFT code, with the same PAW files. A threshold shift is the vacuum step of a blank, which is the same stack with a layer of HfO₂, less this stack's. The learned potential is poor for open 4f shells, so it melted La in place of Nd, and only the DFT relaxation tells the two apart. There Nd is trivalent, with its 4f electrons held in the core, so their levels are left out of the gap.", "check_against_measurements": "This method missed its check: for six elements, differences between mean shifts were 0.32 V off, where 0.25 was allowed and predicting no change gives 0.44. That supports a large change's direction, and not its size. The other quantities are unchecked. No measured shift was compared for Nd. No measured shift was compared for W.", "limits": "There is no silicon channel, gate metal or fixed charge, and the layer was put at the interface by hand. The potentials have no explicit long-range electrostatics. PET-MAD's energies favour large dipoles more than r²SCAN's do, so it probably exaggerates differences between layers. The slab's free faces can set its gap. The melt's height is fixed by an assumed volume for each oxide, which the added thickness mostly repeats.", "note": "This is one small glass. Its step scatters from glass to glass by 0.6 to 1.2 V, depending on the layer, so only the mean of many is a prediction. A state's shares are as our DFT code divides it among the atoms, and another division would give other shares.", "caution": "Some of these results are doubtful; see the notes after them.", "zero_of_the_shifts": "The blank only adds HfO₂ to HfO₂, which should shift nothing, yet its vacuum step lies 0.26 ± 0.05 V from that of the stack with no layer, for an unknown cause. So the zero of these shifts is unsure by about that much, and those from the blank were mostly more negative than the measured ones.", "threshold_shift_of_all_cells_V": {"mean": -0.322, "standard_error": 0.081, "cells": 128, "mean_from_the_stack_with_no_layer": -0.058}, "r2SCAN": {"vacuum_step_hafnia_less_silica_eV": -1.266, "slab_gap_eV": 3.192, "highest_filled_state_shares": {"O": 0.95, "Si": 0.0, "Hf": 0.05, "Nd": 0.0, "W": 0.0}, "lowest_empty_state_shares": {"O": 0.41, "Si": 0.0, "Hf": 0.07, "Nd": 0.01, "W": 0.5}, "threshold_shift_V": -0.374, "largest_force_left_eV_per_angstrom": 0.111, "dopants": {"Nd": {"effective_coordination_number": 5.2, "oxygen_bond_angstrom": 2.379, "share_of_its_oxygens_on_Si": 0.39, "share_of_its_oxygens_on_Hf": 0.39}, "W": {"effective_coordination_number": 4.45, "oxygen_bond_angstrom": 1.841, "share_of_its_oxygens_on_Si": 0.11, "share_of_its_oxygens_on_Hf": 0.53}}, "Si_O_Si_bridges": 44, "oxygens_on_one_Si": 8, "O_O_bonds": 0}, "HSE06_on_that_structure": {"vacuum_step_hafnia_less_silica_eV": -1.365, "slab_gap_eV": 4.244}, "structure_from_the_learned_potentials": {"cell_angstrom": [10.5, 10.5, 30.0], "elements": "O O Si O Si O Si O O O O Si O Si O O Si O O O O O O Si O O O O Si O O O Si Si Si O O Si O O Si O Si O O Si Si O O Si O Si Si O Si Si O O O O O O O O O O O Si O O Si Si O O Hf Hf O O O Hf Hf O O O O Hf Hf O Hf O Hf Hf O O O O O O O Hf Hf O O O O O O O O O Hf Hf O O O Hf Hf O O Hf O Hf O O O O Hf O Hf Hf O Hf Hf O O O O O Hf O Hf O O O O O O O O O O Nd W O O O O O W Nd O O O W Nd O W O O Nd", "tags": "00001100111011010101000000110000100001011011001110101111010001100100101011122122111212212221211121221111211112211212122221222111222112221212122111111111111111111111111111", "positions_angstrom": [[2.664, 7.051, 7.424], [5.564, 3.476, 7.896], [6.219, 0.589, 6.926], [2.446, 10.055, 8.836], [4.846, 2.576, 11.79], [6.425, 0.392, 10.333], [6.163, 3.412, 6.395], [1.375, 8.033, 5.392], [5.118, 8.793, 11.339], [6.446, 6.811, 9.895], [9.199, 8.532, 12.136], [8.824, 4.387, 7.213], [3.702, 5.817, 14.132], [6.46, 1.251, 13.833], [7.292, 1.156, 8.038], [6.316, 4.917, 13.896], [5.41, 6.345, 5.902], [3.909, 7.139, 9.766], [6.736, 7.254, 5.593], [8.619, 9.652, 9.766], [0.376, 8.959, 7.643], [8.032, 5.595, 7.893], [9.531, 3.603, 8.454], [0.558, 3.048, 8.476], [3.46, 4.846, 8.474], [6.916, 9.828, 6.191], [6.286, 2.349, 12.581], [8.776, 1.688, 10.262], [0.179, 8.973, 6.045], [4.008, 6.889, 5.208], [3.392, 2.081, 8.496], [5.607, 4.732, 5.578], [4.887, 5.149, 13.231], [7.649, 8.38, 6.383], [3.836, 6.4, 8.352], [9.908, 4.815, 6.073], [5.872, 1.86, 5.929], [10.35, 1.63, 10.698], [5.21, 6.528, 7.5], [0.526, 8.391, 10.122], [0.602, 1.319, 13.738], [7.77, 8.082, 7.994], [5.167, 7.243, 10.785], [8.955, 6.973, 9.998], [9.162, 8.438, 5.746], [3.307, 0.58, 7.874], [7.758, 6.797, 8.948], [0.44, 0.302, 10.052], [10.451, 1.77, 12.316], [0.934, 4.253, 5.967], [4.187, 3.726, 12.721], [4.21, 3.451, 8.76], [7.822, 0.569, 9.535], [4.358, 0.949, 11.773], [0.931, 9.564, 9.089], [5.597, 10.325, 11.579], [0.987, 2.714, 5.346], [4.76, 3.216, 10.302], [1.383, 4.032, 7.497], [1.86, 5.415, 5.334], [4.829, 0.07, 7.622], [0.783, 2.832, 10.06], [5.197, 1.033, 14.888], [2.594, 0.757, 6.419], [7.766, 3.491, 6.414], [6.42, 10.32, 12.993], [0.278, 0.039, 5.538], [2.464, 6.873, 5.804], [5.083, 6.206, 11.989], [0.528, 1.597, 7.727], [9.438, 8.422, 10.571], [1.073, 1.298, 6.197], [0.475, 0.241, 17.345], [5.041, 5.076, 19.048], [8.905, 5.055, 20.615], [2.478, 8.693, 24.372], [1.008, 8.696, 22.978], [2.175, 5.694, 11.801], [8.978, 8.704, 22.771], [2.48, 1.692, 24.371], [8.824, 8.843, 20.769], [0.038, 5.752, 13.503], [5.024, 6.743, 21.051], [1.332, 10.445, 24.792], [10.014, 10.444, 21.111], [2.479, 5.19, 24.369], [10.396, 3.443, 23.256], [2.363, 3.574, 20.587], [7.732, 5.195, 24.356], [3.777, 6.942, 24.741], [5.142, 6.944, 23.266], [3.5, 1.851, 20.657], [3.776, 10.443, 24.746], [7.657, 3.478, 20.773], [9.713, 1.975, 19.015], [10.398, 6.97, 17.412], [8.979, 1.694, 22.774], [2.031, 1.303, 19.337], [1.011, 5.192, 22.973], [5.14, 10.444, 23.268], [3.75, 5.163, 20.652], [7.413, 10.207, 20.839], [6.356, 2.825, 17.207], [10.295, 4.994, 19.096], [3.724, 8.698, 22.785], [1.236, 3.203, 17.261], [7.809, 6.944, 20.639], [4.916, 3.414, 21.094], [6.598, 10.496, 17.26], [6.254, 8.695, 22.972], [5.143, 3.443, 23.265], [0.821, 3.096, 19.314], [10.182, 3.37, 21.129], [6.256, 1.692, 22.979], [7.634, 5.114, 18.848], [10.397, 6.944, 23.254], [0.845, 6.996, 19.159], [9.029, 6.947, 24.724], [6.586, 10.442, 24.79], [7.731, 8.695, 24.357], [8.982, 5.196, 22.771], [6.287, 3.4, 19.169], [1.332, 3.444, 24.792], [9.027, 10.447, 24.734], [3.728, 1.691, 22.785], [8.841, 9.148, 18.641], [4.808, 1.6, 16.82], [2.477, 6.071, 19.465], [7.734, 1.693, 24.361], [10.394, 10.447, 23.258], [3.776, 3.439, 24.741], [6.244, 6.695, 19.438], [8.674, 1.582, 20.689], [6.256, 5.195, 22.971], [6.587, 3.447, 24.787], [1.334, 6.941, 24.787], [10.302, 7.092, 20.914], [9.027, 3.445, 24.727], [8.886, 5.707, 17.138], [3.728, 5.19, 22.785], [5.772, 0.051, 19.458], [1.01, 1.695, 22.976], [6.588, 6.946, 24.785], [4.662, 0.18, 21.054], [1.74, 4.355, 14.721], [0.659, 10.227, 13.956], [2.725, 1.055, 16.301], [7.23, 7.13, 17.38], [8.44, 9.223, 15.882], [1.63, 8.895, 19.061], [4.694, 2.034, 18.991], [8.815, 1.648, 16.776], [1.878, 5.952, 13.45], [7.181, 1.52, 19.29], [4.07, 10.394, 18.046], [7.78, 1.717, 14.6], [0.048, 2.154, 15.02], [6.113, 8.634, 18.928], [7.584, 8.936, 17.395], [9.86, 8.039, 14.182], [8.948, 3.886, 16.408], [3.758, 3.262, 16.097], [2.352, 9.009, 16.446], [2.068, 10.159, 17.82], [8.433, 4.25, 14.117], [2.192, 1.778, 13.923], [2.048, 2.88, 15.672], [8.622, 6.264, 15.276], [1.809, 7.745, 13.786], [2.934, 9.933, 14.441]]}, "structure_after_r2SCAN": {"cell_angstrom": [10.5, 10.5, 30.0], "elements": "O O Si O Si O Si O O O O Si O Si O O Si O O O O O O Si O O O O Si O O O Si Si Si O O Si O O Si O Si O O Si Si O O Si O Si Si O Si Si O O O O O O O O O O O Si O O Si Si O O Hf Hf O O O Hf Hf O O O O Hf Hf O Hf O Hf Hf O O O O O O O Hf Hf O O O O O O O O O Hf Hf O O O Hf Hf O O Hf O Hf O O O O Hf O Hf Hf O Hf Hf O O O O O Hf O Hf O O O O O O O O O O Nd W O O O O O W Nd O O O W Nd O W O O Nd", "tags": "00001100111011010101000000110000100001011011001110101111010001100100101011122122111212212221211121221111211112211212122221222111222112221212122111111111111111111111111111", "positions_angstrom": [[2.664, 7.051, 7.424], [5.564, 3.476, 7.896], [6.219, 0.589, 6.926], [2.446, 10.055, 8.836], [4.781, 2.607, 11.766], [6.395, 0.377, 10.294], [6.163, 3.412, 6.395], [1.375, 8.033, 5.392], [5.134, 8.8, 11.366], [6.461, 6.828, 9.887], [9.179, 8.593, 12.129], [8.824, 4.387, 7.213], [3.655, 5.943, 14.018], [6.431, 1.384, 13.725], [7.292, 1.156, 8.038], [6.243, 4.912, 13.882], [5.41, 6.345, 5.902], [3.929, 7.188, 9.737], [6.736, 7.254, 5.593], [8.62, 9.654, 9.745], [0.376, 8.959, 7.643], [8.032, 5.595, 7.893], [9.531, 3.603, 8.454], [0.558, 3.048, 8.476], [3.46, 4.846, 8.474], [6.916, 9.828, 6.191], [6.259, 2.422, 12.443], [8.748, 1.697, 10.191], [0.179, 8.973, 6.045], [4.008, 6.889, 5.208], [3.392, 2.081, 8.496], [5.607, 4.732, 5.578], [4.838, 5.172, 13.191], [7.649, 8.38, 6.383], [3.836, 6.4, 8.352], [9.908, 4.815, 6.073], [5.872, 1.86, 5.929], [10.305, 1.647, 10.656], [5.21, 6.528, 7.5], [0.525, 8.409, 10.13], [0.475, 1.484, 13.672], [7.77, 8.082, 7.994], [5.178, 7.264, 10.767], [8.964, 6.982, 10.008], [9.162, 8.438, 5.746], [3.307, 0.58, 7.874], [7.773, 6.801, 8.949], [0.442, 0.316, 10.064], [10.29, 1.858, 12.26], [0.934, 4.253, 5.967], [4.112, 3.747, 12.706], [4.21, 3.451, 8.76], [7.802, 0.556, 9.515], [4.323, 0.959, 11.765], [0.926, 9.574, 9.091], [5.586, 10.345, 11.566], [0.987, 2.714, 5.346], [4.727, 3.246, 10.292], [1.383, 4.032, 7.497], [1.86, 5.415, 5.334], [4.829, 0.07, 7.622], [0.777, 2.838, 10.056], [5.106, 1.204, 14.709], [2.594, 0.757, 6.419], [7.766, 3.491, 6.414], [6.444, 10.416, 12.955], [0.278, 0.039, 5.538], [2.464, 6.873, 5.804], [5.086, 6.182, 11.924], [0.528, 1.597, 7.727], [9.435, 8.441, 10.575], [1.073, 1.298, 6.197], [0.329, 0.517, 17.121], [4.874, 5.36, 18.792], [8.734, 5.366, 20.362], [2.296, 9.0, 24.112], [0.825, 9.003, 22.718], [2.166, 5.933, 11.655], [8.796, 9.011, 22.511], [2.298, 1.998, 24.111], [8.688, 9.13, 20.508], [0.024, 6.002, 13.38], [4.852, 7.036, 20.787], [1.15, 10.752, 24.532], [9.85, 10.751, 20.86], [2.297, 5.496, 24.109], [10.213, 3.75, 22.996], [2.206, 3.861, 20.336], [7.55, 5.502, 24.096], [3.595, 7.249, 24.482], [4.96, 7.251, 23.006], [3.35, 2.146, 20.401], [3.593, 10.749, 24.487], [7.498, 3.786, 20.532], [9.561, 2.284, 18.777], [10.265, 7.255, 17.12], [8.796, 2.001, 22.514], [1.876, 1.594, 19.088], [0.828, 5.499, 22.713], [4.957, 10.75, 23.008], [3.587, 5.456, 20.383], [7.259, 10.458, 20.589], [6.256, 3.079, 16.993], [10.121, 5.299, 18.83], [3.542, 9.004, 22.526], [1.175, 3.538, 17.059], [7.632, 7.246, 20.384], [4.748, 3.714, 20.843], [6.531, 10.788, 17.039], [6.072, 9.002, 22.712], [4.961, 3.75, 23.006], [0.668, 3.408, 19.076], [10.02, 3.681, 20.875], [6.074, 1.999, 22.719], [7.472, 5.408, 18.612], [10.215, 7.251, 22.994], [0.688, 7.291, 18.888], [8.847, 7.254, 24.464], [6.404, 10.748, 24.53], [7.549, 9.002, 24.098], [8.8, 5.503, 22.511], [6.138, 3.694, 18.924], [1.15, 3.751, 24.532], [8.845, 10.753, 24.474], [3.546, 1.997, 22.525], [8.718, 9.405, 18.383], [4.717, 1.852, 16.614], [2.298, 6.346, 19.199], [7.551, 2.0, 24.102], [10.212, 10.753, 22.999], [3.594, 3.746, 24.482], [6.074, 6.987, 19.179], [8.513, 1.878, 20.441], [6.074, 5.502, 22.712], [6.405, 3.754, 24.527], [1.152, 7.248, 24.527], [10.138, 7.38, 20.647], [8.844, 3.752, 24.467], [8.752, 5.961, 16.927], [3.546, 5.497, 22.525], [5.627, 0.311, 19.236], [0.828, 2.002, 22.717], [6.406, 7.252, 24.525], [4.507, 0.478, 20.813], [1.663, 4.549, 14.483], [0.548, 10.401, 13.942], [2.614, 1.32, 16.125], [7.081, 7.387, 17.107], [8.366, 9.45, 15.647], [1.449, 9.19, 18.875], [4.547, 2.318, 18.745], [8.739, 1.887, 16.586], [1.867, 6.185, 13.304], [7.008, 1.808, 19.097], [3.939, 10.654, 17.843], [7.726, 1.912, 14.48], [-0.073, 2.392, 14.897], [5.957, 8.909, 18.633], [7.462, 9.185, 17.133], [9.892, 8.202, 14.159], [8.841, 4.128, 16.241], [3.69, 3.521, 15.875], [2.236, 9.276, 16.287], [1.92, 10.448, 17.637], [8.419, 4.465, 14.004], [2.061, 1.954, 13.764], [1.981, 3.116, 15.49], [8.52, 6.479, 15.057], [1.832, 7.983, 13.683], [2.818, 10.182, 14.292]]}, "notes_on_the_results": {"known_limit": "Where our DFT code holds a lanthanide's 4f shell in the core, it uses pslibrary's PAW files with an added f projector. That projector was set by agreement with VASP, so a repeat in VASP isn't wholly independent. "}, "run_times": ["melt and quench of 2 cells with the learned potential PET-MAD, 64 runs (170 atoms): 2,180 to 5,684 s each on 4 vCPUs (AMD EPYC, Intel Xeon).", "r²SCAN relaxation in our DFT code, 128 runs (170 atoms): 143 to 1,262 s each on 16 vCPUs (AMD EPYC, Intel Xeon).", "HSE06 single point in our DFT code, 4 runs (170 atoms): 430 to 771 s each on 16 vCPUs (AMD EPYC, Intel Xeon)."]}